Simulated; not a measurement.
{"formula": "Mn2Ni3Rh3", "space_group": "Pmmm", "property": "magnetocrystalline anisotropy and orbital moments", "method": {"name": "r²SCAN with spin–orbit coupling, in the projected form, by second variation, summed by tetrahedra", "program": "dft", "known_error": "On 20 ferromagnetic metals in our tests, given their measured structures and orders, it had the measured easy direction for 16 and the anisotropy constant within a factor of two for 10, but another order can reverse its sign. r²SCAN has no unique form for spins that can tilt. On 60 random magnets with small cells, in the DFT code but with smearing, older PAW data and coarser k-meshes, the spin–orbit part in its multicollinear form, which we trust less, differed from the projected form's by a median of 21%, and had the other sign for 6. In the projected form, second variation came within 10% of self-consistent runs for 56 of the 58 of those that had both."}, "notes": ["The anisotropy is for 0 K, and includes the dipolar energy. We haven't tested the orbital moments against measurements.", "The remaining notes are on the crystal's structure and ground state.", "r²SCAN can give a metal moments that are too large, or that the real one lacks, and can choose the wrong order."], "values": {"anisotropy_constant_MJ_per_m3": 0.39, "anisotropy_energy_meV_per_magnetic_atom": 0.049, "easy_axis": "b", "hard_axis": "c", "direction_is_clear_of_the_k_point_error": true, "orbital_moments_μB": {"spins along b": {"Mn": 0.026, "Ni1": 0.049, "Ni2": 0.038, "Rh1": 0.009}, "spins along a": {"Mn": 0.021, "Ni1": 0.042, "Ni2": 0.032, "Rh1": 0.02}}}, "structure": {"cell": {"a": 3.723, "b": 3.729, "c": 7.242}, "sites": [["Mn", "2q", 0, 0, 0.2432], ["Ni", "1e", 0, 0.5, 0], ["Ni", "2t", 0.5, 0.5, 0.2466], ["Rh", "1b", 0.5, 0, 0], ["Rh", "1d", 0.5, 0, 0.5], ["Rh", "1g", 0, 0.5, 0.5]], "relaxed_in": "r²SCAN", "starting_structure": "a calculated one from the Alexandria database"}, "ground_state": {"method": "r²SCAN", "program": "dft", "energy_above_hull_meV_per_atom": 37, "magnetic_order": "antiferromagnetic"}, "notes_on_the_results": {"notes": ["In the calculated order, spins are parallel out to 3.57 Å, and opposed in all of the Ni2–Ni2 pairs at 3.67 Å and in 1/5 of the Mn–Mn pairs at 3.72 Å. An element's sites are numbered as they come in the structure. The real crystal's pattern can be another.", "Spin–orbit coupling is added to the collinear state by second variation. In r²SCAN the spin moments within atomic spheres are Mn ±3.61, Ni1 ±0.83, Ni2 ±0.73, Rh1 ±0.54 μB. The magnetic atoms are taken to be those of Mn, Ni1 and Ni2.", "The easiest direction is b. Spins along a cost 0.049 meV per magnetic atom more, and along c, the hardest, 0.179. The barrier between the first two is K = 0.388 MJ/m³, to within about 0.067 from the k-points and how they are summed.", "In meV per magnetic atom, the energy along a less that along b is made of +0.050 from spin–orbit coupling in second variation with smearing, −0.004 from removing the smearing and +0.002 from the dipolar fields between the atoms (without a sample's shape). Half the change in each element's spin–orbit energy is Mn −0.029, Ni −0.027, Rh +0.103. That splits what two elements cause together equally between them, and would add up to the first part if second order were exact.", "Orbital moments are means over a site's atoms, projected on orthogonalised (Löwdin) atomic orbitals, in second variation, and positive where parallel to the atom's spin.", "The dipolar part is summed over the spin density of the run without spin–orbit coupling. It leaves out each atom's field on itself, taking an atom to be all the points that lie nearest to it.", "In its projected form, r²SCAN sees the spin density only along the direction that is being tested, so a tilt of the spins away from that direction has no exchange field.", "The finest k-mesh has 1,600 points. The directions' energies are summed on it by tetrahedra, which have no smearing but converge more slowly with the k-mesh. The density, the spin and orbital moments and the elements' shares have a Gaussian smearing of 0.1 eV. The PAW data and the cutoff, of 528 eV, are the defaults of the DFT code."]}, "run_times": {"this_property": ["r²SCAN single point (16 atoms, 200 k-points, spin-polarised): 51 s on 8 vCPUs (Intel Xeon).", "NumPy and SciPy, dipolar sum over the spin density: 10 s on 8 vCPUs (Intel Xeon).", "r²SCAN single point with force-theorem magnetic anisotropy, continued from the converged state (16 atoms, 200 k-points, 1,600-point k-mesh for the non-self-consistent bands, spin-polarised): 12 min on 8 vCPUs (Intel Xeon).", "Together these used 1.7 vCPU-hours."]}}